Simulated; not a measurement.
{"subject": "Segregation of Al in place of Ti to the coincidence interface of C54 TiSi2(001) with bcc Ta(110)", "series": ["Guests in place of Ti at the coincidence interface of C54 TiSi2(001) with bcc Ta(110), in which the guest changes", "Al in place of Ti at the interfaces of TiSi2 (C54), in which the other material or the faces that meet changes"], "method": "Plane-wave PAW r²SCAN, at a cutoff of 360 eV, with no spin–orbit coupling, zero-point energy or entropy. The periodic cell has 168 sites and one guest for every 1.18 nm² of the interface, 8.2 Å from its images. Its size is fixed, and its second interface, whose atoms are held, is 13.0 Å away across the TiSi2. The learned potential PET-MAD proposed forms at the interface from 59 starts. r²SCAN relaxed 7 of those forms, mostly the likeliest to be lowest. The perfect crystal, in a cell of 96 sites, was searched likewise. Throughout, the perfect crystal included, the guest replaces one Ti atom. It may prefer another sort of site, which isn't compared here. A guest beside a vacancy wasn't tried, and a large one may lie lower there. Nor was it tried on the sites of the Ta or inside that, where it may lie lower. Relaxations ran to 0.015 eV/Å, looser than the program's default, on 3 k-points with a Gaussian smearing of 0.25 eV. Each energy is a single point on 22 k-points, at a smearing of 0.15 eV, with a search for lower electronic states, extrapolated to no smearing. In those the program solves a few k-points and interpolates to the rest, which isn't its default, and the search's trials take a coarser mesh. The other cells' meshes are about as dense. The other methods are such single points on r²SCAN's lowest structures, scaled to their own volume of TiSi2: PBEsol (330 eV, lengths × 0.996) and RPBE (330 eV, lengths × 1.0114). Neighbours are an element's atoms up to 1.25 times as far as its nearest. A segregation energy is a form's energy less that of the guest's lowest form in the perfect crystal, so a negative one means that the interface binds it. Whether the guest would dissolve or precipitate isn't tested.", "known_errors": "In our tests on 6 cases at interfaces, twice the area moved the lowest segregation energy by 0.04 eV on average (8% of the mean size, and at most 0.11 eV), and the change in the work of separation by 0.07 eV on average (8% of the mean size, and at most 0.18 eV). Harder searches on other potentials found a form over 0.05 eV lower, in the bulk or at the interface, in none of 20 random cases, and on the faces in 4 of 20. None of those tests had a compound wire or SiO2. ", "lab_check": "Too few measurements could be compared to pass or fail our segregation energies at interfaces. Against the only one, a loosely measured enthalpy at Al's interface with Al₂O₃, r²SCAN bound the guest too weakly, by 57% of the measured size.", "clean_interface": {"method": "r²SCAN", "surface_cells_of_wire_and_partner": [6, 15], "angle_between_their_shortest_lattice_vectors_deg": 10.7, "wire_strain_percent": 0, "partner_principal_strains_percent": [1.6, 0.2], "wire_thickness_A": 13.0, "partner_thickness_A": 9.3, "wire_atoms_in_a_full_layer": 18, "wire_atoms_added_at_the_interface": 0, "wires_outer_layers": [{"atoms": 18, "spacing_from_the_partners_first_layer_A": 2.25}], "pairs_across_the_interface": {"Si-Ta": {"shortest_A": 2.52, "within_3.37_A": {"pairs_per_nm2": 28.8, "mean_A": 2.77}}, "Ti-Ta": {"shortest_A": 2.63, "within_3.96_A": {"pairs_per_nm2": 22.9, "mean_A": 3.26}}}, "work_of_separation_J_m2": 3.99, "work_of_adhesion_against_a_perfect_face_J_m2": 3.99, "work_of_parting_one_layer_within_the_wire_J_m2": 2.99, "found_by": "learned potentials' searches over translations and the number of the wire's formula units, with the lowest forms relaxed in r²SCAN. The orientation and termination were chosen, and the interface was kept sharp."}, "in_the_perfect_crystal": [{"form": "in place of Ti", "r²SCAN": {"site_without_the_guest": {"neighbours": "10 Si at a mean 2.67 Å and 4 Ti at a mean 3.19 Å", "Voronoi_volume_A3": 14.0}, "guest_to_neighbours_A": {"Si": [2.6, 2.6, 2.6, 2.6, 2.83, 2.83, 2.83, 2.83, 2.88, 2.89], "Ti": [3.18, 3.18, 3.18, 3.19]}, "guest_Voronoi_volume_A3": 15.1, "largest_move_of_the_host_A": 0.11, "guest_Bader_charge_e": 1.82}}], "at_the_interface": [{"form": "in place of Ti, 1.3 Å from the plane (the roomiest site)", "such_places_per_nm2": 0.85, "r²SCAN": {"site_without_the_guest": {"neighbours": "6 Si at a mean 2.68 Å, 2 Ti at a mean 3.01 Å and 4 Ta at a mean 3.15 Å", "Voronoi_volume_A3": 16.0}, "guest_to_neighbours_A": {"Si": [2.51, 2.59, 2.75, 2.77, 2.92, 2.99], "Ta": [2.71, 2.78, 3.14, 3.21], "Ti": [2.88, 3.1]}, "guest_Voronoi_volume_A3": 16.1, "largest_move_of_the_host_A": 0.19, "guest_Bader_charge_e": 1.21, "segregation_energy_eV": -1.95}}, {"form": "in place of Ti, 1.2 Å from the plane", "such_places_per_nm2": 0.85, "r²SCAN": {"site_without_the_guest": {"neighbours": "7 Si at a mean 2.61 Å, 3 Ta at a mean 2.99 Å and 2 Ti at a mean 3.21 Å", "Voronoi_volume_A3": 15.1}, "guest_to_neighbours_A": {"Si": [2.53, 2.58, 2.61, 2.62, 2.69, 2.74, 2.86], "Ta": [2.75, 2.81, 3.42], "Ti": [3.04, 3.36]}, "guest_Voronoi_volume_A3": 15.4, "largest_move_of_the_host_A": 0.18, "guest_Bader_charge_e": 1.47, "segregation_energy_eV": -1.79}}, {"form": "in place of Ti, 1.2 Å from the plane", "such_places_per_nm2": 0.85, "r²SCAN": {"site_without_the_guest": {"neighbours": "8 Si at a mean 2.70 Å, 2 Ta at a mean 2.93 Å and 2 Ti at a mean 3.17 Å", "Voronoi_volume_A3": 15.1}, "guest_to_neighbours_A": {"Si": [2.5, 2.6, 2.61, 2.65, 2.69, 2.74, 3.03], "Ta": [2.66, 3.16], "Ti": [2.77]}, "guest_Voronoi_volume_A3": 15.2, "largest_move_of_the_host_A": 0.14, "guest_Bader_charge_e": 1.4, "segregation_energy_eV": -1.75}}, {"form": "in place of Ti, 1.2 Å from the plane", "such_places_per_nm2": 0.85, "r²SCAN": {"site_without_the_guest": {"neighbours": "8 Si at a mean 2.72 Å, 2 Ta at a mean 2.92 Å and 2 Ti at a mean 3.18 Å", "Voronoi_volume_A3": 15.3}, "guest_to_neighbours_A": {"Si": [2.51, 2.58, 2.63, 2.64, 2.69, 2.75, 3.13], "Ta": [2.66, 3.07], "Ti": [2.81, 3.5]}, "guest_Voronoi_volume_A3": 15.5, "largest_move_of_the_host_A": 0.15, "guest_Bader_charge_e": 1.4, "segregation_energy_eV": -1.61}}, {"form": "in place of Ti, 1.2 Å from the plane", "such_places_per_nm2": 0.85, "r²SCAN": {"site_without_the_guest": {"neighbours": "7 Si at a mean 2.64 Å, 3 Ta at a mean 3.00 Å and 3 Ti at a mean 3.19 Å", "Voronoi_volume_A3": 15.2}, "guest_to_neighbours_A": {"Si": [2.53, 2.58, 2.62, 2.66, 2.75, 2.85, 3.0], "Ta": [2.77, 2.8, 3.33], "Ti": [3.1, 3.16, 3.39]}, "guest_Voronoi_volume_A3": 15.8, "largest_move_of_the_host_A": 0.23, "guest_Bader_charge_e": 1.4, "segregation_energy_eV": -1.58}}, {"form": "in place of Ti, 1.3 Å from the plane", "such_places_per_nm2": 0.85, "r²SCAN": {"site_without_the_guest": {"neighbours": "8 Si at a mean 2.64 Å, 4 Ta at a mean 3.11 Å and 2 Ti at a mean 3.08 Å", "Voronoi_volume_A3": 14.7}, "guest_to_neighbours_A": {"Si": [2.64, 2.68, 2.69, 2.69, 2.76, 2.76, 2.81, 2.84], "Ta": [2.84, 2.85, 3.16, 3.17], "Ti": [3.1, 3.14]}, "guest_Voronoi_volume_A3": 15.3, "largest_move_of_the_host_A": 0.19, "guest_Bader_charge_e": 1.4, "segregation_energy_eV": -1.16}}, {"form": "in place of Ti, 3.3 Å from the plane (the tightest site)", "such_places_per_nm2": 0.85, "r²SCAN": {"site_without_the_guest": {"neighbours": "10 Si at a mean 2.69 Å and 4 Ti at a mean 3.21 Å", "Voronoi_volume_A3": 14.3}, "guest_off_that_site_A": 0.38, "guest_to_neighbours_A": {"Si": [2.46, 2.63, 2.64, 2.66, 2.67, 2.68, 2.68, 3.02], "Ti": [2.79, 2.95, 3.36]}, "guest_Voronoi_volume_A3": 15.0, "largest_move_of_the_host_A": 0.27, "guest_Bader_charge_e": 1.73, "segregation_energy_eV": -0.55}}], "lowest_form": {"segregation_energy_eV": {"r²SCAN": -1.95, "PBEsol": -1.95, "RPBE": -1.86}, "agreement": "The methods agree on the sign. In r²SCAN, PBEsol and RPBE the interface binds the guest. They span 0.09 eV, or 5% of the largest."}, "cohesion": {"method": "The cell is parted between its two materials by 13 Å of vacuum, with a dipole correction, and relaxed. The change in the work of separation is the guest's energy on the faces less that in its lowest form at the interface (Rice and Wang's measure), so a positive one strengthens it and a negative one embrittles it. This is ideal brittle parting, with no plasticity, and it matters only as far as the guest gathers there. r²SCAN relaxed 5 of the potential's forms on the faces. The two materials stay joined at the cell's second interface.", "lab_check": "This sort missed its lab check, of the sign of a guest's effect on adhesion. With the guest in the lowest form that counted on either face, r²SCAN (in some cases r²SCAN+rVV10) had the right sign in 12 of 13 cases where it lowers a measured adhesion, and in 6 of 11 where it raises one (3 of 11 before we found values on oxides' faces unsound, and stopped counting them). With the guest kept on the wire's face those were 9 of 13 and 9 of 11. Most of the measurements are loose, and a bare face can be far more reactive than a real one.", "with_the_guest_on_the_face_of_the_wire": {"form": "in place of Ti, 0.6 Å beneath the outermost plane of the face of TiSi2, though open to the vacuum", "r²SCAN": {"site_without_the_guest": {"neighbours": "6 Si at a mean 2.66 Å and 2 Ti at a mean 2.81 Å"}, "guest_to_neighbours_A": {"Si": [2.46, 2.48, 2.54, 2.57, 2.61], "Ti": [2.71, 2.84]}, "largest_move_of_the_host_A": 0.26, "guest_Bader_charge_e": 1.67, "change_in_work_function_eV": 0.05, "segregation_energy_eV": -2.31}, "change_in_work_of_separation_eV_per_guest": {"r²SCAN": -0.35, "PBEsol": -0.21, "RPBE": -0.24}, "at_this_coverage": {"r²SCAN": {"J_m2": -0.05, "percent_of_the_clean_work": -1.2}}, "agreement": "The methods agree on the sign. In r²SCAN, PBEsol and RPBE it lowers the work of separation of the interface. They span 0.14 eV, or 40% of the largest."}, "with_the_guest_on_the_face_of_the_other_material": {"form": "1.8 Å beyond the outermost plane of the face of Ta, with one Ti site left empty on the other face", "r²SCAN": {"site_without_the_guest": {"neighbours": "6 Si at a mean 2.66 Å and 2 Ti at a mean 2.81 Å"}, "guest_to_neighbours_A": {"Ta": [2.61, 2.61, 2.95, 2.97]}, "largest_move_of_the_host_A": 0.59, "guest_Bader_charge_e": 0.12, "change_in_work_function_eV": -0.19, "segregation_energy_eV": -2.1}, "change_in_work_of_separation_eV_per_guest": {"r²SCAN": -0.14, "PBEsol": 0.15, "RPBE": -0.05}, "at_this_coverage": {"r²SCAN": {"J_m2": -0.02, "percent_of_the_clean_work": -0.5}}, "agreement": "The methods disagree on the sign. In r²SCAN it lowers the work of this parting, which isn't the easiest. In PBEsol it raises the work of this parting, which isn't the easiest. In RPBE the value is within 0.05 eV of zero. They span 0.29 eV, or 193% of the largest."}, "notes_on_the_results": {"doubts": ["The clean TiSi2 parts more easily within itself, so this isn't where the joint would break, and its own atoms may also gain by staying on the other face."]}}, "structure": {"about": "The lowest form at the interface, relaxed in r²SCAN, in Å, from the guest outwards. The interface is normal to z.", "cell": [[7.115, 4.132, 0.0], [-7.2, 12.397, 0.0], [-0.696, -0.147, 22.299]], "atoms": "Al 0.00 0.00 0.00; Si -0.53 -0.83 -2.31; Si 1.15 -2.29 0.36; Ta 0.56 1.63 2.08; Si -2.62 -0.81 0.14; Si 2.04 1.85 -0.26; Ta -0.91 -1.50 2.16; Ti -0.37 1.82 -2.20; Si -1.46 2.52 0.11; Si 1.90 0.33 -2.29; Ti 3.06 -0.48 -0.14; Ta 1.91 -0.87 2.33; Ta -2.24 0.89 2.12; Si -2.81 0.32 -2.10; Si -1.69 -3.17 0.13; Ti 1.81 -2.34 -2.30; Ti 0.80 4.05 -0.13; Ti -2.89 -2.36 -2.11; Si -0.56 -3.75 -2.16; Si 1.99 3.26 -2.28; Si -0.48 0.42 -4.41; Ta 3.40 1.98 2.11; Ta -0.17 0.04 4.49; Si -4.25 1.56 0.26; Si 3.24 -3.16 -0.52; Ta 0.54 -3.92 2.38; Ta -0.95 4.00 2.20; Si -2.69 3.19 -2.16; Ti 0.67 -4.70 -0.14; Si 1.97 -0.95 -4.45; Ti -0.42 -2.34 -4.36; Si 4.32 -0.98 -2.28; Ti 1.93 1.79 -4.37; Si -0.44 4.56 -2.27; Si -2.75 -0.95 -4.32; Ta 3.37 -3.46 2.00; Ta 2.72 0.60 4.53; Ta 1.28 -2.48 4.53; Ta 4.83 -0.46 2.21; Ta 1.98 4.45 2.33; Ta -1.62 2.47 4.53; Si -0.40 3.18 -4.38; Ta -3.00 -0.57 4.51; Ti -2.81 1.77 -4.32; Ta -3.77 3.28 2.37; Si -1.42 5.35 0.00; Ta 1.21 3.01 4.55; Si 5.30 -1.81 0.01; Ti -3.92 4.09 -0.12; Ta -1.59 -3.03 4.53; Ti -5.05 1.78 -2.28; Si 1.99 -5.09 -2.24; Si 1.92 -3.74 -4.42; Si 4.27 0.41 -4.36; Si 4.38 -3.78 -2.44; Ta 4.10 -1.96 4.49; Si 3.18 -5.63 0.06; Si 1.89 4.54 -4.40; Ti 0.74 -0.29 -6.56; Ti 4.32 -2.33 -4.46; Ta -4.50 1.90 4.57; Si -0.39 -5.07 -4.36; Si 0.69 6.70 -0.46; Si -1.60 1.12 -6.55; Ti -0.41 -6.49 -2.21; Si -2.86 4.52 -4.36; Ti -2.82 5.94 -2.22; Si -1.67 -1.68 -6.53; Si 0.71 2.43 -6.50; Ta -0.89 -1.50 6.80; Ta 0.55 1.56 6.84; Ti 5.53 -4.43 -0.22; Ta -0.22 5.49 4.53; Ta 2.01 -0.91 6.77; Ta 1.98 -6.51 2.19; Ta -0.18 -5.58 4.56; Ta -2.41 6.43 2.21; Ta 2.69 -4.98 4.48; Si 0.79 -2.99 -6.55; Ta -2.30 0.95 6.81; Ta 6.28 -2.92 2.22; Si -5.22 4.55 -2.22; Ta 0.49 6.98 2.04; Si 3.16 1.10 -6.49; Ta -3.09 4.95 4.56; Si 0.77 -7.37 0.07; Ti -0.47 5.93 -4.43; Si 3.08 -1.68 -6.59; Si -5.16 3.20 -4.36; Ti -3.99 -0.29 -6.48; Si -0.46 7.35 -2.39; Ti -1.63 3.86 -6.53; Ta 0.52 -4.07 6.78; Ta -0.91 4.00 6.84; Si -4.03 2.45 -6.44; Ta -3.70 -2.06 6.83; Ti -1.62 -4.41 -6.53; Ti 1.97 -6.48 -4.38; Si 4.37 -5.14 -4.47; Ta 3.40 -3.48 6.79; Si 0.78 5.26 -6.49; Ta 5.51 -4.44 4.52; Ti 3.14 -4.39 -6.56; Ta -2.29 -4.56 6.84; Ta -3.81 3.41 6.84; Ta -5.19 0.39 6.89; Ta -5.95 4.35 4.52; Si 0.74 -5.77 -6.49; Si 0.75 1.11 -8.70; Si 6.67 -3.68 -4.43; Ti -1.64 -0.30 -8.74; Si 0.71 -1.68 -8.77; Si 5.55 -3.01 -6.58; Ta -0.12 0.03 9.16; Ta 1.26 -2.49 8.76; Si -1.71 2.44 -8.70; Ti 3.11 -0.25 -8.68; Si -3.99 5.28 -6.49; Si -1.55 -3.04 -8.69; Ti 0.65 3.87 -8.55; Si 3.12 2.45 -8.56; Si -1.68 6.62 -6.59; Si -3.98 1.12 -8.59; Ta 2.73 0.47 9.14; Ta -1.57 2.54 9.09; Ta -2.89 -0.57 9.15; Ta 1.95 -6.55 6.84; Ta -2.40 6.46 6.80; Ti 0.79 -4.42 -8.68; Ta -1.55 -2.95 9.21; Si 3.20 -3.00 -8.78; Ta -0.89 -7.06 6.82; Ti -6.38 3.86 -6.48; Ta 1.32 3.06 9.35; Ta -6.64 2.87 6.88; Ti -3.94 3.84 -8.55; Ta 4.06 -2.03 9.20; Si -1.58 5.27 -8.72; Ta -4.41 1.83 9.22; Si 5.46 -1.64 -8.71; Ta -0.22 -5.46 9.14; Ta 2.63 -5.01 9.17; Ta -3.13 4.87 9.09; Ta -0.29 5.58 9.22; Si 0.69 6.59 -8.61; Si 3.15 -5.80 -8.69; Ti -0.52 1.64 -10.81; Si 1.89 3.14 -10.46; Si -0.45 -1.06 -11.04; Si 1.93 0.50 -10.92; Si 0.79 -7.13 -8.56; Ti 5.55 -4.38 -8.76; Ti 1.95 -2.34 -10.92; Si -3.12 0.40 -10.90; Ti -2.84 -2.24 -10.78; Ta 5.40 -4.42 9.13; Si -0.36 -3.88 -10.85; Si 4.27 -0.80 -10.86; Si -0.37 4.30 -11.06; Si -2.93 3.42 -11.05; Ta -6.02 4.35 9.35; Ti -5.20 1.79 -10.69; Si 1.97 -5.18 -10.92; Si 4.36 -3.62 -11.05; Si -5.18 4.58 -10.46; Ti -0.36 -6.58 -10.78; Ti -2.78 6.08 -10.81; Si -0.16 7.32 -10.92"}, "run_times": ["relaxations with the learned potential PET-MAD, which propose the guest's sites, 3 runs (96 to 168 atoms): 46 to 443 s each on 16 vCPUs (AMD EPYC).", "r²SCAN relaxation, 22 runs (96 to 168 atoms): 70 to 4,239 s each on 8 vCPUs (AMD EPYC, AMD EPYC 9755, Intel Xeon).", "r²SCAN single point, with a search for lower electronic states, in the DFT code, 2 runs (96 atoms): 284 to 335 s each on 8 vCPUs (AMD EPYC).", "PBEsol stresses of the perfect crystal, for its lattice, in the DFT code (6 atoms): 76 s on 16 vCPUs (AMD EPYC).", "PBEsol single point, with a search for lower electronic states, in the DFT code, 2 runs (96 atoms): 154 to 220 s each on 8 vCPUs (AMD EPYC).", "RPBE stresses of the perfect crystal, for its lattice, in the DFT code (6 atoms): 59 s on 16 vCPUs (AMD EPYC).", "RPBE single point, with a search for lower electronic states, in the DFT code, 2 runs (96 atoms): 143 to 164 s each on 8 vCPUs (AMD EPYC, Intel Xeon).", "r²SCAN single point, with a search for lower electronic states, in the DFT code, 2 runs (168 atoms): 42 to 70 s each on one H200.", "r²SCAN single point, with a search for lower electronic states, in the DFT code, 7 runs (168 atoms): 717 to 2,168 s each on 16 vCPUs (AMD EPYC, AMD EPYC 9755, Intel Xeon).", "PBEsol single point, with a search for lower electronic states, in the DFT code, 3 runs (168 atoms): 24 to 33 s each on one H100.", "PBEsol single point, with a search for lower electronic states, in the DFT code, 2 runs (168 atoms): 30 to 33 s each on one H200.", "RPBE single point, with a search for lower electronic states, in the DFT code, 3 runs (168 atoms): 29 to 44 s each on one H100.", "RPBE single point, with a search for lower electronic states, in the DFT code, 2 runs (168 atoms): 22 to 27 s each on one H200.", "r²SCAN single point, with a search for lower electronic states, in the DFT code, 3 runs (168 atoms): 76 to 87 s each on one H100."]}